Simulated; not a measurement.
{"formula": "TiSnO4", "space_group": "I4_1md", "property": "orbital make-up of the electronic states", "method": {"name": "r²SCAN, with Löwdin's projections of the states", "program": "our DFT code", "known_error": "In our tests on 61 crystals, our DFT code and VASP agreed within 0.05 eV on a centre and 1 point on a share nine times in ten, but another choice of orbitals often changes a share by 10 to 60% of itself, and typically moves a centre by 0.1 eV, or by 0.3 for an early metal's d and 0.7 for a metal's p."}, "notes": ["Our DFT code projects the states on free atoms' orbitals, made orthogonal by Löwdin's method, and our own script averages over energy, so counts and shares are approximate.", "A shell's centre is the mean energy of the middle 80% of its filled states, over all its element's atoms, and its marks are the means around their 10% and 90% points. Its count includes its share of the bonds, so a formally empty shell has one too.", "What a shell has below the lowest energy that is counted, as in the 2s bands of N, O and F, is left out, so its count can be short.", "Energies are from the valence-band top, and states are counted down to −12 eV, or −17 for Sn 5s. A shell may have gaps between its marks, so its centre is a mean and needn't be a level. Weight in a distant band can pull a mark far out, and the centre too.", "The shares of the highest filled and the lowest empty state are means over any states that are degenerate with them. Those within 0.3 eV can differ, since a flatter band nearby can outweigh that state.", "The rest of the states lies in shells that aren't named, such as most elements' outer s, or in no orbital, as between the atoms. Most metals' empty p shells aren't projected on, so their neighbours' counts and shares take in part of that weight.", "These states are calculated without spin–orbit coupling, which would split Sn 5p.", "The remaining notes are on the crystal's structure and ground state.", "The gap in r²SCAN is typically 20 to 30% too narrow, by our tests."], "structure": {"cell": {"a": 6.618, "c": 6.177}, "sites": [["Ti", "4a", 0, 0, 0], ["Sn", "4a", 0, 0, 0.4978], ["O", "8b", 0, 0.1932, 0.7589], ["O", "8b", 0, 0.1965, 0.2363]], "relaxed_in": "r²SCAN", "starting_structure": "a calculated one from the Alexandria database"}, "values": {"filled_shells": {"Ti 3d": {"electrons_per_atom": 1.9, "centre_eV": -3.43, "lower_mark_eV": -5.3, "upper_mark_eV": -1.5}, "Sn 5s": {"electrons_per_atom": 0.6, "centre_eV": -6.72, "lower_mark_eV": -7.7, "upper_mark_eV": -4.6}, "Sn 5p": {"electrons_per_atom": 0.8, "centre_eV": -4.23, "lower_mark_eV": -5.6, "upper_mark_eV": -2.4}, "O 2p": {"electrons_per_atom": 5.0, "centre_eV": -2.6, "lower_mark_eV": -5.2, "upper_mark_eV": -0.9}}, "shares_within_0.3_eV_of_the_valence_band_top_percent": {"O 2p": 98, "Ti 3d": 1, "the rest": 1}, "shares_within_0.3_eV_of_the_conduction_band_bottom_percent": {"Ti 3d": 83, "Sn 5s": 12, "O 2p": 3, "the rest": 1}, "shares_of_the_highest_filled_state_percent": {"O 2p": 98, "Ti 3d": 1}, "shares_of_the_lowest_empty_state_percent": {"Ti 3d": 84, "Sn 5s": 14, "O 2p": 1, "the rest": 1}}, "ground_state": {"method": "r²SCAN", "program": "our DFT code", "energy_above_hull_meV_per_atom": 49, "magnetic_order": "none"}, "notes_on_the_results": {"notes": ["The remaining notes are on the crystal's structure and ground state.", "Another structure of this formula, one from the Materials Project in space group Cmmm, lies 24 meV per atom below the crystal."]}, "run_times": {"this_property": ["Our DFT code, r²SCAN single point with density of states (12 atoms, 6×6×6 k-mesh, 12×12×12 k-mesh for the density of states): 16 s on 16 vCPUs (AMD EPYC)."]}}